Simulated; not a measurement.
{"formula": "ZnSiTeO6", "space_group": "P-31c", "property": "effective masses", "method": {"name": "r²SCAN without spin–orbit coupling or phonons, as the bare bands' conductivity masses, averaged over each edge's carriers at 300 K", "program": "The DFT code and BoltzTraP2 26.3.1", "known_error": "We have no test on bands as narrow as its holes', whose masses depend strongly on the functional, and whose real carriers often hop as small polarons, while in our tests the electrons' masses of 12 semiconductors were 8% off HSE06's."}, "notes": ["A carrier's mass is the harmonic mean over directions.", "The distance to the next band is the least at one k-point, among the states within 0.1 eV of the edge.", "Coordinates of k are in the reciprocal axes of the conventional cell.", "The remaining notes are on the crystal's structure and ground state.", "The gap in r²SCAN is typically 20 to 30% too narrow, by our tests."], "caution": "Some of these results are doubtful; see the notes after them.", "structure": {"cell": {"a": 4.864, "c": 8.991}, "sites": [["Zn", "2b", 0, 0, 0], ["Si", "2c", "1/3", "2/3", 0.25], ["Te", "2d", "2/3", "1/3", 0.25], ["O", "12i", 0.0201, 0.3719, 0.1376]], "relaxed_in": "r²SCAN", "starting_structure": "a calculated one from the Alexandria database"}, "values": {"electron_mass_mₑ": 0.37, "electron_masses_by_direction_mₑ": {"in the ab plane": 0.33, "along c": 0.48}, "electron_density_of_states_mass_mₑ": 0.37, "effective_density_of_conduction_states_at_300_K_per_cm3": 5.6e+18, "conduction_bottom_at": "Γ", "distance_to_the_next_conduction_band_eV": 1.05, "hole_mass_mₑ": 4.6, "hole_masses_by_direction_mₑ": {"in the ab plane": 14, "along c": 2.0}, "hole_density_of_states_mass_mₑ": 15, "effective_density_of_valence_states_at_300_K_per_cm3": 1.4e+21, "valence_top_at": "near k = (0.59, −0.26, 0.33)", "distance_to_the_next_valence_band_eV": 0.0}, "ground_state": {"method": "r²SCAN", "program": "dft", "energy_above_hull_meV_per_atom": 62, "magnetic_order": "none"}, "notes_on_the_results": {"notes": ["HSE06 puts the valence top near k = (0.5, −0.25, 0.33), so the holes' masses may differ from these."]}, "run_times": {"this_property": ["r²SCAN single point with band energies, 3 runs (18 atoms, 75 k-points): from 8 s (bands at 1 k-point) to 17 s (bands at 53 k-points) on 4 vCPUs (AMD EPYC), summing to 38 s.", "r²SCAN single point with band energies, 4 runs (18 atoms, 75 k-points): from 10 s (bands at 259 k-points) to 19 s (bands at 320 k-points) on 16 vCPUs (AMD EPYC), summing to 60 s.", "BoltzTraP2, band interpolation and Boltzmann transport (18 atoms, 9 bands, 593 irreducible k-points): 51 s on 4 vCPUs (AMD EPYC).", "Together these used 22 vCPU-minutes."]}}